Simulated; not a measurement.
{"formula": "LaIr5P2", "space_group": "Immm", "property": "Mössbauer parameters", "of": {"nucleus": "193Ir"}, "method": {"name": "r²SCAN", "program": "dft", "known_error": "These runs use's own PAW data, which differ from the ground state's."}, "notes": ["Spin–orbit coupling is left out, which can move the gradients at and beside Ir. In our tests it moved some heavy elements' by next to nothing, and Bi's in Bi₂Se₃ by over half."], "values": {"sites": {"Ir1": {"isomer_shift_mm_per_s": -0.11, "quadrupole_splitting_mm_per_s": 1.56, "Vzz_1e21_V_per_m2": 9.69, "asymmetry": 0.52, "Vzz_axis": "along b"}, "Ir2": {"isomer_shift_mm_per_s": -0.49, "quadrupole_splitting_mm_per_s": -1.46, "Vzz_1e21_V_per_m2": -9.46, "asymmetry": 0.0, "Vzz_axis": "towards a neighbouring P"}}, "mean_isomer_shift_mm_per_s": -0.42}, "structure": {"cell": {"a": 3.978, "b": 6.832, "c": 9.378}, "sites": [["La", "2a", 0, 0, 0], ["Ir", "2d", 0.5, 0, 0.5], ["Ir", "8l", 0, 0.2029, 0.3515], ["P", "4j", 0.5, 0, 0.2557]], "relaxed_in": "r²SCAN", "starting_structure": "a calculated one from the Alexandria database"}, "ground_state": {"method": "r²SCAN", "program": "dft", "energy_above_hull_meV_per_atom": 0, "magnetic_order": "none"}, "notes_on_the_results": {"notes": ["The parameters are for atoms at rest. Velocities are for the γ ray of 73 keV. The splitting has the sign of eQVzz, for the ground level's tabulated quadrupole moment Q of +751 mb (Stone, IAEA, INDC(NDS)-0833, 2021). A site's number counts its element's sites in the structure's order.", "By Löwdin's projections in the DFT code, Ir1's d orbitals hold 7.99 electrons, and dxy + dx²−y² − (dxz + dyz)/2 − dz² is −0.21, with z along the axis of Vzz; Ir2's d orbitals hold 8.03 electrons, and dxy + dx²−y² − (dxz + dyz)/2 − dz² is +0.10, with z along the axis of Vzz. These counts move charge from anions to cations, so they compare only between sites with like neighbours, and to about 0.03 electron. A positive imbalance makes Vzz more positive, but uneven p orbitals, which aren't counted, often outweigh it.", "The isomer shift is against Ir metal, from the density at the nucleus by a straight line that is fitted to the measured shifts of 7 sites. So few sites make the known error itself unsure, and five of them are complex ions, which we calculated in salts of our own choice."]}, "run_times": {"this_property": ["r²SCAN single point with electric field gradients (8 atoms, 3,600 k-points): 1.7 min on 4 vCPUs (Intel Xeon).", "r²SCAN single point with electric field gradients on a coarser k-mesh as a check (8 atoms, 1,536 k-points): 38 s on 4 vCPUs (Intel Xeon).", "r²SCAN single point (8 atoms, 720 k-points): 31 s on 4 vCPUs (AMD EPYC).", "Together these used 11 vCPU-minutes."]}}